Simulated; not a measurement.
{"formula": "CrBr3", "space_group": "R-3", "property": "one free layer's structure and bands, and the energy to peel it off the crystal", "method": {"name": "r²SCAN+U+rVV10 (U = 1 eV on Cr), with HSE06 for the gap that is marked so", "program": "dft", "known_error": "Layers with moments or a Hubbard U are all but untested against measurement, and in our tests of r²SCAN+rVV10 on others its exfoliation energies lay within the wide scatter of measurements for three crystals and 35% under the one measurement for a fourth, the gaps of 11 monolayers were on average a fifth narrower than tunnelling spectra give on a substrate (which itself narrows them), and the ionisation energies of three dichalcogenides were within 0.15 eV of the usual values on a substrate, so that with the narrow gaps their affinities came out 0.4 to 0.6 eV too large, while wide-gap BN's ionisation energy was 1.5 eV too small. Those tests were all without HSE06."}, "notes": ["The layer's gap and levels depend on the Hubbard U, and on the program: in our tests on three such layers, two programs' gaps differed by 0.03 to 0.5 eV.", "The layer's values leave out spin–orbit coupling.", "The free layer keeps the order of spins that it has within the crystal, and no other was tried.", "The shortest contact between the crystal's layers is Br–Br.", "The layer was relaxed with about 14 Å of vacuum between its images, keeping its symmetry, and wasn't tested for distortions or unstable vibrations. Its cell is converged to about 0.3% by its stress, with any steps made between relaxations in fixed cells.", "The space group and the ground state are the bulk crystal's, as are the sizes of the errors in the later notes, though their warnings about the method hold for the layer too.", "The remaining notes are on the crystal's structure and ground state.", "In our tests on five chlorides and bromides, the gap in r²SCAN with a U was up to 1.5 eV too narrow.", "r²SCAN+U+rVV10 can choose the wrong magnetic order, or give one to a crystal that really has none."], "caution": "Some of these results are doubtful; see the notes after them.", "values": {"exfoliation_energy_meV_per_Å2": 13.5, "exfoliation_energy_meV_per_atom": 59, "layer_band_gap_eV": 2.28, "layer_gap_is_direct": null, "layer_least_direct_gap_within_one_spin_eV": 2.29, "layer_least_direct_gap_at": "a point 0.4 of the way from Γ to K", "layer_band_gap_hse06_eV": 3.14, "layer_ionisation_energy_eV": 7.12, "layer_electron_affinity_eV": 4.83, "layer_magnetic_order": "ferromagnetic", "layer_net_moment_μB_per_formula_unit": 3.0, "layer_thickness_between_outermost_nuclei_Å": 2.88, "layer_strain_when_freed_percent": 0.0, "layer_spacing_in_the_crystal_Å": 6.11, "shortest_contact_between_layers_Å": 3.84}, "structure": {"free_layer": {"layer_group_in_its_standard_setting": "p-31m", "cell": {"a": 6.34, "b": 6.34, "gamma": 120.0}, "columns": ["element", "x", "y", "height_Å", "moment_within_its_sphere_μB"], "atoms": [["Cr", 0.3333, 0.6667, 0.0, 2.91], ["Cr", 0.6667, 0.3333, 0.0, 2.91], ["Br", 0.0, 0.3525, -1.44, -0.06], ["Br", 0.3525, 0.0, -1.44, -0.06], ["Br", 0.6475, 0.6475, -1.44, -0.06], ["Br", 0.0, 0.6475, 1.44, -0.06], ["Br", 0.3525, 0.3525, 1.44, -0.06], ["Br", 0.6475, 0.0, 1.44, -0.06]], "relaxed_in": "r²SCAN+U+rVV10 (U = 1 eV on Cr)"}, "bulk_crystal": {"cell": {"a": 6.34, "c": 18.343}, "sites": [["Cr", "6c", 0, 0, 0.1664], ["Br", "18f", -0.0184, 0.3159, 0.0883]], "relaxed_in": "r²SCAN+U+rVV10 (U = 1 eV on Cr)", "starting_structure": "a measured one from the Crystallography Open Database"}}, "ground_state": {"method": "r²SCAN+U+rVV10", "program": "dft", "energy_above_hull_meV_per_atom": 0, "magnetic_order": "ferromagnetic"}, "notes_on_the_results": {"notes": ["The layer's gap comes out indirect, with its valence top at a point 0.3 of the way from Γ to K and its conduction bottom at a point 0.6 of the way from Γ to K, but by under 0.1 eV, too little for the method to settle.", "In HSE06, by the DFT code, at the same positions and without spin–orbit coupling, the layer's gap is 3.14 eV. The crystal's gap in HSE06 is 2.98 eV."]}, "run_times": {"this_property": ["r²SCAN+U+rVV10 single point, 4 runs (8 atoms, spin-polarised): from 9 s to 18 s (both of those: 80 k-points) on 16 vCPUs (Intel Xeon), summing to 56 s.", "r²SCAN+U+rVV10 single point (8 atoms, 80 k-points, spin-polarised): 3 s on one H100 GPU.", "r²SCAN+U+rVV10 single point, 3 runs (8 atoms, spin-polarised): from 7 s (16 k-points, cell with vacuum) to 30 s (80 k-points) on 4 vCPUs (Intel Xeon), summing to 53 s.", "r²SCAN+U+rVV10 relaxation in a fixed cell, 2 runs (8 atoms, 16 k-points, spin-polarised, cell with vacuum, 4 steps): 8 to 12 s each on 16 vCPUs (Intel Xeon).", "r²SCAN+U+rVV10 single point with band energies (8 atoms, 16 k-points, bands at 18 k-points, spin-polarised, cell with vacuum): 26 s on 4 vCPUs (Intel Xeon 6975P-C).", "r²SCAN+U+rVV10 single point with band energies (8 atoms, 16 k-points, bands at 60 k-points, spin-polarised, cell with vacuum): 24 s on 16 vCPUs (Intel Xeon).", "HSE06 single point with band energies, 2 runs (8 atoms, spin-polarised): 24 s (50 k-points, bands at 3 k-points) and 34 s (12 k-points, bands at 5 k-points, cell with vacuum) on 16 vCPUs (AMD EPYC).", "Together these used 47 vCPU-minutes and 3 s of an H100."]}}